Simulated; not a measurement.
{"formula": "TlCu2SnBr8", "space_group": "P-1", "property": "effective masses", "method": {"name": "r²SCAN+rVV10 without spin–orbit coupling or phonons, as the bare bands' conductivity masses, averaged over each edge's carriers at 300 K", "program": "The DFT code and BoltzTraP2 26.3.1"}, "notes": ["A carrier's mass is the harmonic mean over directions.", "The distance to the next band is the least at one k-point, among the states within 0.1 eV of the edge.", "The moments are held in their order, which a real crystal may have lost at 300 K. Another order, even of nearly the same energy, can halve or double a heavy mass.", "Values are capped at 50 mₑ. A heavier mass is only rough, and the interpolation's noise can make it far too light.", "The remaining notes are on the crystal's structure and ground state.", "r²SCAN binds monovalent Cu in halides too weakly against divalent Cu and the metal, by 0.3 to 0.5 eV for each Cu atom in our tests against measurement. So it makes the real CuCl, CuBr and CuI unstable, and halides with less Cu too stable.", "r²SCAN+rVV10 can choose the wrong magnetic order, or give one to a crystal that really has none."], "caution": "Some of these results are doubtful; see the notes after them.", "values": {"electron_mass_mₑ": 4.3, "electron_masses_by_direction_mₑ": {"at 4° from b": 1.7, "at 10° from the normal to the ab plane": 11, "at 3° from the normal to the bc plane": 37}, "electron_mass_within_layers_mₑ": 4.8, "electron_density_of_states_mass_mₑ": 5.0, "effective_density_of_conduction_states_at_300_K_per_cm3": 2.8e+20, "distance_to_the_next_conduction_band_of_its_spin_eV": 0.91, "hole_mass_mₑ": 6.6, "hole_masses_by_direction_mₑ": {"along [011]": 2.6, "normal to the bc plane": 16, "at 18° from [01−1]": "over 50"}, "hole_mass_within_layers_mₑ": 6.3, "hole_density_of_states_mass_mₑ": 6.4, "effective_density_of_valence_states_at_300_K_per_cm3": 4e+20, "distance_to_the_next_valence_band_of_its_spin_eV": 0.1}, "structure": {"cell": {"a": 6.44, "b": 6.902, "c": 9.165, "alpha": 113.62, "beta": 96.96, "gamma": 94.66}, "sites": [["Tl", "1a", 0, 0, 0], ["Cu", "2i", 0.3431, 0.3785, 0.8378], ["Sn", "1b", 0, 0, 0.5], ["Br", "2i", 0.0564, 0.7011, 0.213], ["Br", "2i", 0.1648, 0.786, 0.6459], ["Br", "2i", 0.3679, 0.238, 0.5531], ["Br", "2i", 0.5216, 0.7357, 0.9621]], "relaxed_in": "r²SCAN+rVV10", "starting_structure": "a calculated one from the Alexandria database"}, "ground_state": {"method": "r²SCAN+rVV10", "program": "dft", "energy_above_hull_meV_per_atom": 54, "magnetic_order": "antiferromagnetic"}, "notes_on_the_results": {"notes": ["Holes: 2.58 mₑ along [011], 15.5 normal to the bc plane and 320 at 18° from [01−1], with a harmonic mean of 6.60. Within the layers the mass runs from 3.46 mₑ at 17° from the normal to the ab plane to 37.7 at 13° from [110], with a harmonic mean of 6.34. Their density-of-states mass, with all bands and valleys, is 6.35 mₑ. At the edge's own wavevector, the next band of its spin lies 0.26 eV lower. Among the states within 0.1 eV of the edge, that vertical distance falls to about 0.10 eV.", "The gap of these bands, 0.37 eV, is well under HSE06's, 0.92, so their edges may be other states than the real ones, or have other shapes.", "The magnetic cell is twice as large as the crystal's primitive cell. That folds the bands, so the next band can be the same one, brought from another wavevector.", "The remaining notes are on the crystal's structure and ground state.", "The crystal's relaxation moved far from the starting structure.", "In r²SCAN+rVV10, a gap as narrow as this crystal's is often half the real one, or less."], "on_the_method": {"known_error": "We have no test on magnets or on bands as narrow as its electrons' and holes', whose masses depend strongly on the functional, and whose real carriers often hop as small polarons."}}, "run_times": {"this_property": ["r²SCAN+rVV10 single point with band energies, 5 runs (24 atoms, 60 k-points, spin-polarised): from 47 s (bands at 43 k-points) to 4.9 min (bands at 320 k-points) on 16 vCPUs, summing to 12 min.", "BoltzTraP2, band interpolation and Boltzmann transport (24 atoms, 16 bands, 475 irreducible k-points): 5 s on 4 vCPUs (AMD EPYC).", "Together these used 3.3 vCPU-hours."]}}